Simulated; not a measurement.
{"subject": "A step of wet etching: the Ge–Si bond of Ge(SiH₃)₃–SiH₃, attacked in water by F⁻ with NH₄⁺, with 3 further water molecules", "context": "The cluster is a free molecule that stands for one site of SiGe, with no lattice to hold it. The etchant is met in ammonium fluoride. Clusters and etchants are crossed systematically, so this needn't be a workable etch, and one step's rate isn't a film's etch rate.", "cluster_smiles": "[SiH3][Ge:1]([SiH3])([SiH3])[SiH3:2]", "etchant_smiles": "[F-:3].[NH4+]", "numbered_atoms": "1 is the centre, 2 leaves it, and 3 or an atom like it attacks. Protons on N, O, S and halogens are free to move, so the names are of the starting forms.", "total_charge": 0, "method": {"search": "A learned potential (OrbMol-v2), with a correction for the solvent that we fitted to DFT, searched at random for the complexes, intermediates and saddles, with protons passing directly or by way of the other molecules. It kept only paths on which the named etchant breaks the named bond, though a water may bind the centre too, and which leave the cluster's other bonds whole. So an attack by another of the molecules, on another bond or on a capping group may be faster. Most of that search ran on a quicker network that we taught to copy the potential, which then refined the lowest. All structures are closed shells, so no path by way of radicals, or of the solid's own electrons and holes, was searched.", "structures_and_vibrations": "B3LYP-D4 in PySCF, in a C-PCM continuum of water with SMD's radii (but at least 2 Å for metals), then converged the lowest candidates, followed each saddle downhill to both its ends by relaxations in short steps, and gave the vibrations, by differences of its forces. Its basis is def2-SVP on H to F, and def2-TZVP on heavier atoms without the main groups' f functions, with diffuse functions on N, chalcogens and halogens. Every structure, vibration and energy here is from DFT or beyond. ", "energies": "Final energies are single points by PySCF, in the def2-TZVPD basis with density fitting, in SMD's continuum of water at 25 °C, with SMD18's radii for Br and I and at least 2 Å for each metal. Elements past Kr have def2's scalar-relativistic core potentials, and there is no other relativity, no spin–orbit coupling and no counterpoise correction. The second continuum is C-PCM, with 1.2 times the van der Waals radii (1.32 Å for H, and at least 2.4 Å for metals) and no surface tensions. The values in a vacuum are on the same structures. There most ions with two or more negative charges don't bind their last electrons, which only the basis holds in. CCSD(T) is a composite estimate of its basis limit in a vacuum, with ωB97M-V's solvation energy added: Hartree–Fock in quadruple zeta, MP2's correlation extrapolated from triple and quadruple zeta (both by PySCF), and Psi4's DLPNO-CCSD(T) less its local MP2 in triple zeta, with its normal cut-offs, but for a tight one on pairs and looser ones on triples. The bases are jun-cc-pV(n+d)Z for H, B to F and Al to Cl, cc-pwCVnZ for the d block, and aug-cc-pwCVnZ less its highest diffuse shell for the heavier p block, with core potentials from Cu on. The d block's outer cores and the heavier p block's d shells are correlated, and other cores are frozen. On 14 small reactions of ours, the local approximation was 0.014 eV (0.6% of their mean size) from canonical CCSD(T) on average, and at most 0.04 eV (3%), and bound every complex a little too weakly.", "charges_and_bond_orders": "Charges, Wiberg's bond orders (both in intrinsic atomic orbitals) and frontier levels are ωB97M-V's in SMD. Atoms are numbered by their lines in that point's own structure, and angles are in degrees.", "free_energies": "A free energy adds to each method's energy the zero-point and thermal terms of a rigid rotor and harmonic oscillator, with Grimme's free-rotor entropy for soft modes, at 1 mol/L. Each state is the lowest arrangement that was found for it, with no symmetry number or entropy of conformers, so values are for one bond. Changes of conformer and of hydrogen bonds, the moves of protons away from an intermediate's centre or within the reactants' and products' complexes, and a metal's uptake of water are all taken to be fast.", "barriers_and_rates": "The barrier is the largest rise in free energy along the path, from the separate reactants, their complex, or any intermediate that is reached before that rise's top. B3LYP-D4, with estimated thermal terms, judges which minima off the path are so reached. But where such a minimum seemed deep enough to raise the barrier, and its way in lay within about 30 kJ/mol of that top, ωB97M-V at 25 °C settles it for all methods. Every method's barrier is along the path that is lowest by ωB97M-V, which needn't be its own lowest. Rates are Eyring's, with no tunnelling or recrossing. The continuum is that of pure water at 25 °C at every temperature, which is a rough stand-in for a hot or concentrated bath, and its own entropy is counted in the energy. Bringing molecules together costs a gas's entropy here, so a barrier from the separate reactants probably grows too fast with temperature, by roughly 15 kJ/mol in 100 K, and these rates give no reliable activation energy."}, "known_errors": "These calculations missed their check against measurements, in every method. On 31 measured rates of molecules in water, ωB97M-V's barriers are 13 kJ/mol (17%) off on average, which is over a hundredfold in rate. It orders 49 of 53 clearly different pairs of molecules' rates rightly, but its differences are about as far off as the measured ones are large. Against 19 etch rates of Si, Ge and their compounds, each taken as one site's barrier, it's 27 kJ/mol (30%) off, and orders only 16 of 21 clear pairs rightly, so it doesn't predict selectivities. Its 22 activation energies are 30 kJ/mol (51%) too low on average. No molecule tested an oxidation, fluoride's attack on Si, or any bond of Si or Ge but Si–O, and nothing tested HfO₂, ZrO₂, a low-k film or any III–V compound but AlN. For bonds of Ge, ωB97M-V rightly makes SiGe slower than Si in TMAH, but with a barrier 40 kJ/mol (46%) too high. That of Ge in H₂O₂ is 57 (83%) too high, which wrongly makes it slower than Si there, though it really etches far faster. In our own tests, three new searches in place of the one, with an earlier and less thorough way of following them up, moved 102 barriers by 4 kJ/mol (6%) on average, 13 of them by over 10, and by at most 26. Converging and vibrating the structures again in a triple-zeta basis on every atom moved 21 smaller cases' barriers by 1.2 kJ/mol (1.4%) on average, and by at most 4. The forces leave out the grid's response. Adding it, on a finer grid, moved 34 structures' free energies by 0.3 kJ/mol on average (0.4% of a typical barrier), and by at most 3.", "separate_reactants": {"about": "The zero of every level is the cluster alone at 1 mol/L, and the etchant together with its waters at 1 mol/L, each in the continuum. That leaves out the coming together of F⁻ and NH₄⁺ from a dilute bath, whose free energy is −6 kJ/mol by ωB97M-V at 1 mol/L, from three waters round each. The etchant's waters are arranged as in a further search, for forms with fewer hydrogen bonds, whose softer vibrations lower the free energy. ", "cluster": {"centre": "Ge2", "centre's_charge": -0.31, "centre's_neighbours": [{"atoms": "Ge2–Si5", "group": "SiH₃, which leaves", "length_ang": 2.39, "bond_order": 0.98, "charge": 0.46}, {"atoms": "Ge2–Si1", "group": "SiH₃", "length_ang": 2.391, "bond_order": 0.98, "charge": 0.46, "angle_from_the_leaving_atom": 109}, {"atoms": "Ge2–Si3", "group": "SiH₃", "length_ang": 2.39, "bond_order": 0.98, "charge": 0.46, "angle_from_the_leaving_atom": 110}, {"atoms": "Ge2–Si4", "group": "SiH₃", "length_ang": 2.39, "bond_order": 0.98, "charge": 0.46, "angle_from_the_leaving_atom": 110}], "highest_filled_eV": -9.599, "lowest_empty_eV": 0.896}, "etchant_with_its_waters": {"molecules": "F⁻ + NH₄⁺ + 3 H₂O", "highest_filled_eV": -11.274, "imaginary_modes_counted_as_real_per_cm": ["50i", "33i", "23i", "15i"]}}, "mechanism": "direct: no adduct of the new group was found to lie on the path", "lowest_path_found": [{"point": "the reactants' complex", "molecules": "GeSi₄H₁₂ + F⁻ + NH₄⁺ + 3 H₂O", "free_energy_at_25_C_kJ_per_mol": {"ωB97M-V": 42.5, "PBE0-D3(BJ)": 37.5, "r²SCAN-D4": 41.3, "LC-ωPBE-D3(BJ)": 40.9, "ωB97M-V in C-PCM": 47.8}, "energy_without_thermal_terms_by_ωB97M-V_kJ_per_mol": -27.4, "centre": "Ge2", "centre's_charge": -0.31, "centre's_neighbours": [{"atoms": "Ge2–Si5", "group": "SiH₃, which leaves", "length_ang": 2.391, "bond_order": 0.99, "charge": 0.45}, {"atoms": "Ge2–Si1", "group": "SiH₃", "length_ang": 2.392, "bond_order": 0.98, "charge": 0.46, "angle_from_the_leaving_atom": 109}, {"atoms": "Ge2–Si3", "group": "SiH₃", "length_ang": 2.392, "bond_order": 0.98, "charge": 0.45, "angle_from_the_leaving_atom": 110}, {"atoms": "Ge2–Si4", "group": "SiH₃", "length_ang": 2.391, "bond_order": 0.98, "charge": 0.45, "angle_from_the_leaving_atom": 109}], "imaginary_modes_counted_as_real_per_cm": ["16i"]}, {"point": "saddle 1", "what": "Between the two ends of its descents, Ge2–F6 forms, Ge2–O10 forms and Ge2–Si5 breaks.", "unstable_mode_per_cm": "63i", "that_mode_mostly_changes": ["Ge2–O10", "Ge2–Si5"], "free_energy_at_25_C_kJ_per_mol": {"ωB97M-V": 202.1, "PBE0-D3(BJ)": 208.3, "r²SCAN-D4": 208.4, "LC-ωPBE-D3(BJ)": 223.9, "ωB97M-V in C-PCM": 202.0}, "energy_without_thermal_terms_by_ωB97M-V_kJ_per_mol": 135.1, "centre": "Ge2", "centre's_charge": 0.3, "centre's_neighbours": [{"atoms": "Ge2–Si5", "group": "SiH₃, which leaves", "length_ang": 3.798, "bond_order": 0.07, "charge": -0.26}, {"atoms": "Ge2–Si1", "group": "SiH₃", "length_ang": 2.408, "bond_order": 0.97, "charge": 0.46, "angle_from_the_leaving_atom": 119}, {"atoms": "Ge2–Si3", "group": "SiH₃", "length_ang": 2.392, "bond_order": 0.97, "charge": 0.45, "angle_from_the_leaving_atom": 66}, {"atoms": "Ge2–Si4", "group": "SiH₃", "length_ang": 2.395, "bond_order": 0.97, "charge": 0.44, "angle_from_the_leaving_atom": 67}, {"atoms": "Ge2–F6", "group": "F", "length_ang": 1.916, "bond_order": 0.47, "charge": -0.58, "hydrogen_bonds_accepted": 2, "angle_from_the_leaving_atom": 143}, {"atoms": "Ge2–O10", "group": "OH₂", "length_ang": 3.241, "bond_order": 0, "charge": -0.81, "hydrogen_bonds_accepted": 0, "angle_from_the_leaving_atom": 56}], "other_imaginary_modes_counted_as_real_per_cm": ["40i"]}, {"point": "intermediate 1", "what": "an intermediate with the bond broken and a new group on the centre", "molecules": "GeSi₃H₁₁OF + SiH₃⁻ + NH₄⁺ + 2 H₂O", "free_energy_at_25_C_kJ_per_mol": {"ωB97M-V": 193.5, "PBE0-D3(BJ)": 203.2, "r²SCAN-D4": 199.3, "LC-ωPBE-D3(BJ)": 216.2, "ωB97M-V in C-PCM": 191.3}, "energy_without_thermal_terms_by_ωB97M-V_kJ_per_mol": 125.7, "centre": "Ge2", "centre's_charge": 0.31, "centre's_neighbours": [{"atoms": "Ge2–Si5", "group": "SiH₃, which leaves", "length_ang": 4.249, "bond_order": 0, "charge": -0.26}, {"atoms": "Ge2–Si1", "group": "SiH₃", "length_ang": 2.398, "bond_order": 0.97, "charge": 0.44, "angle_from_the_leaving_atom": 65}, {"atoms": "Ge2–Si3", "group": "SiH₃", "length_ang": 2.393, "bond_order": 0.97, "charge": 0.46, "angle_from_the_leaving_atom": 132}, {"atoms": "Ge2–Si4", "group": "SiH₃", "length_ang": 2.393, "bond_order": 0.97, "charge": 0.45, "angle_from_the_leaving_atom": 68}, {"atoms": "Ge2–F6", "group": "F", "length_ang": 1.988, "bond_order": 0.38, "charge": -0.61, "hydrogen_bonds_accepted": 2, "angle_from_the_leaving_atom": 132}, {"atoms": "Ge2–O8", "group": "OH₂", "length_ang": 2.385, "bond_order": 0.23, "charge": -0.75, "hydrogen_bonds_accepted": 0, "angle_from_the_leaving_atom": 49}]}, {"point": "saddle 2", "what": "Between the two ends of its descents, Ge2–O8 goes from 2.51 to 2.60 Å and H26 moves from N7 to Si5.", "unstable_mode_per_cm": "1196i", "that_mode_mostly_changes": ["N7–H26", "Si5–H26"], "free_energy_at_25_C_kJ_per_mol": {"ωB97M-V": 203.2, "PBE0-D3(BJ)": 208.4, "r²SCAN-D4": 202.4, "LC-ωPBE-D3(BJ)": 220.7, "ωB97M-V in C-PCM": 202.2}, "energy_without_thermal_terms_by_ωB97M-V_kJ_per_mol": 152.1, "centre": "Ge2", "centre's_charge": 0.34, "centre's_neighbours": [{"atoms": "Ge2–Si5", "group": "SiH₃, which leaves", "length_ang": 4.433, "bond_order": 0, "charge": 0.01}, {"atoms": "Ge2–Si1", "group": "SiH₃", "length_ang": 2.399, "bond_order": 0.97, "charge": 0.44, "angle_from_the_leaving_atom": 62}, {"atoms": "Ge2–Si3", "group": "SiH₃", "length_ang": 2.397, "bond_order": 0.97, "charge": 0.46, "angle_from_the_leaving_atom": 143}, {"atoms": "Ge2–Si4", "group": "SiH₃", "length_ang": 2.399, "bond_order": 0.97, "charge": 0.44, "angle_from_the_leaving_atom": 63}, {"atoms": "Ge2–F6", "group": "F", "length_ang": 1.918, "bond_order": 0.45, "charge": -0.62, "hydrogen_bonds_accepted": 1, "angle_from_the_leaving_atom": 119}, {"atoms": "Ge2–O8", "group": "OH₂", "length_ang": 2.553, "bond_order": 0.16, "charge": -0.76, "hydrogen_bonds_accepted": 0, "angle_from_the_leaving_atom": 64}], "other_changing_bonds": [{"atoms": "Si5–H26", "length_ang": 1.867, "bond_order": 0.55}, {"atoms": "N7–H26", "length_ang": 1.332, "bond_order": 0.4}], "other_imaginary_modes_counted_as_real_per_cm": ["11i"]}, {"point": "the products' complex", "molecules": "GeSi₃H₁₀OF⁻ + SiH₄ + NH₄⁺ + 2 H₂O", "free_energy_at_25_C_kJ_per_mol": {"ωB97M-V": 81.2, "PBE0-D3(BJ)": 105.4, "r²SCAN-D4": 92.2, "LC-ωPBE-D3(BJ)": 95.3, "ωB97M-V in C-PCM": 76.5}, "energy_without_thermal_terms_by_ωB97M-V_kJ_per_mol": 14.7, "centre": "Ge2", "centre's_charge": 0.33, "centre's_neighbours": [{"atoms": "Ge2–Si5", "group": "SiH₄, which leaves", "length_ang": 4.681, "bond_order": 0, "charge": 0.57}, {"atoms": "Ge2–Si1", "group": "SiH₃", "length_ang": 2.398, "bond_order": 0.96, "charge": 0.43}, {"atoms": "Ge2–Si3", "group": "SiH₃", "length_ang": 2.392, "bond_order": 0.96, "charge": 0.44}, {"atoms": "Ge2–Si4", "group": "SiH₃", "length_ang": 2.386, "bond_order": 0.97, "charge": 0.44}, {"atoms": "Ge2–F6", "group": "F", "length_ang": 2.435, "bond_order": 0.14, "charge": -0.73, "hydrogen_bonds_accepted": 1}, {"atoms": "Ge2–O8", "group": "OH", "length_ang": 1.923, "bond_order": 0.59, "charge": -0.89, "hydrogen_bonds_accepted": 1}]}], "barrier": {"at_25_C_kJ_per_mol": {"ωB97M-V": 203.2, "PBE0-D3(BJ)": 208.4, "r²SCAN-D4": 208.4, "LC-ωPBE-D3(BJ)": 223.9, "ωB97M-V in C-PCM": 202.2}, "range_over_the_methods_kJ_per_mol": 21.7, "that_range_as_percent_of_ωB97M-V's_barrier": 11, "by_ωB97M-V_it_runs": "from the separate reactants to saddle 2", "its_parts_by_ωB97M-V_kJ_per_mol": {"energy_in_a_vacuum": 62.1, "the_continuum": 89.9, "zero_point_energy": -8.5, "thermal_enthalpy": -1.2, "minus_T_times_entropy": 60.9}, "the_same_rise_by_the_structures'_B3LYP-D4_kJ_per_mol": 211.6}, "rates": [{"celsius": 25, "barrier_by_ωB97M-V_kJ_per_mol": 203.2, "log10_of_the_rate_per_second_with_1_mol_per_L_of_etchant_with_its_parts_together": {"ωB97M-V": -22.8, "PBE0-D3(BJ)": -23.7, "r²SCAN-D4": -23.7, "LC-ωPBE-D3(BJ)": -26.4, "ωB97M-V in C-PCM": -22.6}}, {"celsius": 80, "barrier_by_ωB97M-V_kJ_per_mol": 213.4, "log10_of_the_rate_per_second_with_1_mol_per_L_of_etchant_with_its_parts_together": {"ωB97M-V": -18.7, "PBE0-D3(BJ)": -19.5, "r²SCAN-D4": -19.5, "LC-ωPBE-D3(BJ)": -21.8, "ωB97M-V in C-PCM": -18.6}}], "another_path": {"mechanism": "direct: no adduct of the new group was found to lie on the path", "points": ["the reactants' complex", {"point": "saddle 3", "what": "Between the two ends of its descents, Ge2–F6 forms, Ge2–Si5 breaks and H25 moves from N7 to Si5.", "unstable_mode_per_cm": "1217i", "that_mode_mostly_changes": ["N7–H25", "Si5–H25"], "free_energy_at_25_C_kJ_per_mol": {"ωB97M-V": 210.5, "PBE0-D3(BJ)": 209.8, "r²SCAN-D4": 204.8, "LC-ωPBE-D3(BJ)": 225.1, "ωB97M-V in C-PCM": 206.5}, "energy_without_thermal_terms_by_ωB97M-V_kJ_per_mol": 157.9, "centre": "Ge2", "centre's_charge": 0.32, "centre's_neighbours": [{"atoms": "Ge2–Si5", "group": "SiH₃, which leaves", "length_ang": 3.582, "bond_order": 0.06, "charge": 0.05}, {"atoms": "Ge2–Si1", "group": "SiH₃", "length_ang": 2.404, "bond_order": 0.96, "charge": 0.44, "angle_from_the_leaving_atom": 76}, {"atoms": "Ge2–Si3", "group": "SiH₃", "length_ang": 2.409, "bond_order": 0.96, "charge": 0.45, "angle_from_the_leaving_atom": 76}, {"atoms": "Ge2–Si4", "group": "SiH₃", "length_ang": 2.405, "bond_order": 0.97, "charge": 0.45, "angle_from_the_leaving_atom": 93}, {"atoms": "Ge2–F6", "group": "F", "length_ang": 1.879, "bond_order": 0.52, "charge": -0.59, "hydrogen_bonds_accepted": 1, "angle_from_the_leaving_atom": 170}], "other_changing_bonds": [{"atoms": "Si5–H25", "length_ang": 1.827, "bond_order": 0.59}, {"atoms": "N7–H25", "length_ang": 1.39, "bond_order": 0.35}]}, "the products' complex"], "barrier_at_25_C_kJ_per_mol": {"ωB97M-V": 210.5, "PBE0-D3(BJ)": 209.8, "r²SCAN-D4": 204.8, "LC-ωPBE-D3(BJ)": 225.1, "ωB97M-V in C-PCM": 206.5}}, "net_reaction": {"about": "That bond's reaction with the neutral reagent, between separate molecules in the continuum with no explicit water, each at 1 mol/L but for water, which is pure. Against eight measured equilibria, ωB97M-V's net reactions are 28 kJ/mol (109%) too favourable for the four in which HF replaces a borate's OH, and 6 (47%) off on average for the rest. Against the NBS tables (Wagman et al., J. Phys. Chem. Ref. Data 11, Suppl. 2, 1982), ωB97M-V in SMD hydrates a lone HF 14 kJ/mol (43%) too weakly, and a water 4 kJ/mol (16%) too strongly, which by itself makes the side with HF too high.", "smiles": "F + [SiH3][Ge]([SiH3])([SiH3])[SiH3] >> [F][Ge]([SiH3])([SiH3])[SiH3] + [SiH4]", "free_energy_at_25_C_kJ_per_mol": {"ωB97M-V": -15.7, "PBE0-D3(BJ)": 3.3, "r²SCAN-D4": -11.9, "LC-ωPBE-D3(BJ)": -2.5, "CCSD(T)": -1.6, "ωB97M-V in C-PCM": -15.0}, "energy_without_thermal_terms_by_ωB97M-V_kJ_per_mol": -3.6}, "other_saddles_or_held_points": {"about": "These are the structures' own B3LYP-D4 energies, with no thermal terms, above the reactants' complex. None is on the paths above.", "list": [{"between": ["the products' complex", "an intermediate with the bond broken and a new group on the centre"], "is_a_saddle": true, "energy_kJ_per_mol": 165.7, "changing_bonds_ang": ["Ge–O 2.27", "Si–H 1.90", "O–H 1.18"]}, {"between": ["intermediate 1", "a side reaction's product"], "is_a_saddle": true, "energy_kJ_per_mol": 175.9, "changing_bonds_ang": ["Ge–F 2.16", "Si–H 1.88", "O–H 1.21"]}, {"between": ["intermediate 1", "an intermediate with the bond broken and a new group on the centre"], "is_a_saddle": false, "energy_kJ_per_mol": 176.7, "changing_bonds_ang": ["Ge–O 3.46"]}]}, "starts_in_the_search": 27970, "series": ["Ge–SiH₃, with H or SiH₃ on the centre, in which what changes is the number of SiH₃ groups on the centre", "Ge–SiH₃, with OH or SiH₃ on the centre, in which what changes is the number of SiH₃ groups on the centre", "Ge–SiH₃, with F or SiH₃ on the centre, in which what changes is the number of SiH₃ groups on the centre", "Ge–SiH₃, with SiH₃ or OSiH₃ on the centre, in which what changes is the number of OSiH₃ groups on the centre", "Ge(SiH₃)₃–SiH₃ with each etchant"], "structures_ang": {"the separate cluster": ["Si 1.268 1.819 0.888", "Ge 0.002 -0.004 -0.002", "Si 0.537 -2.006 1.189", "Si -2.330 0.462 0.237", "Si 0.527 -0.278 -2.317", "H 2.724 1.554 0.752", "H 0.945 3.075 0.163", "H 0.954 2.010 2.329", "H 1.985 -2.316 1.057", "H 0.217 -1.847 2.632", "H -0.244 -3.152 0.654", "H -2.687 1.705 -0.496", "H -3.142 -0.658 -0.306", "H -2.676 0.644 1.672", "H -0.240 -1.415 -2.892", "H 1.978 -0.551 -2.487", "H 0.184 0.956 -3.072"], "the reactants' complex": ["Si -1.472 -0.382 4.132", "Ge -0.679 0.251 1.966", "Si 1.504 1.199 2.205", "Si -0.643 -1.677 0.552", "Si -2.170 1.868 1.029", "F 0.057 -0.411 -3.700", "N 1.076 1.182 -1.901", "O 2.842 -0.820 -0.909", "O 1.563 -2.328 -2.808", "O -2.427 -0.044 -2.951", "H -2.830 -0.978 4.030", "H -0.563 -1.384 4.749", "H -1.541 0.804 5.025", "H 1.513 2.160 3.339", "H 2.502 0.132 2.478", "H 1.910 1.924 0.973", "H -1.934 -2.405 0.666", "H 0.455 -2.593 0.954", "H -0.446 -1.279 -0.860", "H -2.092 3.157 1.764", "H -3.572 1.375 1.075", "H -1.806 2.111 -0.395", "H 0.343 1.518 -1.269", "H -2.362 0.609 -2.239", "H 1.576 1.988 -2.287", "H 1.740 0.572 -1.378", "H 2.764 -1.238 -0.039", "H 2.434 -1.460 -1.547", "H 2.133 -2.623 -3.533", "H 0.970 -1.627 -3.205", "H -1.486 -0.197 -3.235", "H 0.641 0.597 -2.681"], "saddle 1": ["Si 2.952 -0.420 1.023", "Ge 0.644 0.200 0.722", "Si -0.239 1.723 2.342", "Si -0.729 -1.414 -0.394", "Si -1.971 -1.353 2.996", "F 0.884 1.444 -0.715", "N -0.829 0.624 -4.041", "O 1.816 0.429 -3.080", "O -1.537 2.182 -1.798", "O 1.287 -2.032 2.983", "H 3.719 0.377 0.025", "H 3.452 -0.065 2.371", "H 3.185 -1.855 0.735", "H 0.210 1.358 3.706", "H 0.316 3.069 2.017", "H -1.717 1.801 2.279", "H -2.170 -1.094 -0.266", "H -0.369 -1.379 -1.839", "H -0.446 -2.777 0.114", "H -3.115 -0.614 2.325", "H -2.585 -2.750 2.982", "H -2.302 -0.993 4.440", "H -1.280 -0.296 -4.084", "H -1.246 1.189 -3.264", "H 0.191 0.508 -3.831", "H -0.955 1.106 -4.937", "H 2.474 1.022 -3.473", "H 1.598 0.829 -2.211", "H -0.687 2.009 -1.341", "H -2.214 1.815 -1.209", "H 0.325 -1.776 2.922", "H 1.338 -2.869 2.497"], "intermediate 1": ["Si 0.303 -0.503 -1.520", "Ge 0.970 0.093 0.705", "Si 2.359 -1.398 1.957", "Si 0.634 2.321 1.512", "Si 1.848 2.993 -2.275", "F -0.748 -0.491 1.518", "N -3.439 -2.106 -0.627", "O 3.061 0.843 -0.165", "O -1.472 -3.065 1.147", "O -2.983 0.490 0.351", "H -0.524 -1.737 -1.447", "H -0.518 0.576 -2.122", "H 1.485 -0.772 -2.374", "H 3.207 -0.623 2.899", "H 3.239 -2.162 1.035", "H 1.520 -2.349 2.729", "H -0.460 2.965 0.744", "H 1.861 3.147 1.429", "H 0.212 2.223 2.936", "H 2.566 4.313 -2.540", "H 0.456 3.568 -2.042", "H 1.651 2.578 -3.731", "H -3.377 -1.087 -0.387", "H -2.166 0.215 0.824", "H -3.170 -2.251 -1.606", "H -2.773 -2.613 0.003", "H 2.763 1.545 -0.856", "H 3.534 0.171 -0.684", "H -1.787 -3.442 1.983", "H -1.167 -2.157 1.373", "H -2.690 1.164 -0.282", "H -4.395 -2.446 -0.484"], "saddle 2": ["Si -0.386 -1.080 -1.416", "Ge 0.012 -1.002 0.949", "Si 1.131 -2.858 1.972", "Si 0.025 1.058 2.179", "Si 0.697 2.713 -1.371", "F -1.776 -1.485 1.447", "N -2.435 2.365 -0.886", "O 2.446 -0.477 0.385", "O 3.255 -2.339 -1.455", "O -3.723 0.259 0.807", "H 0.689 -0.421 -2.192", "H -0.465 -2.509 -1.821", "H -1.689 -0.436 -1.713", "H 2.035 -2.378 3.048", "H 1.932 -3.597 0.963", "H 0.127 -3.782 2.560", "H -0.097 0.710 3.620", "H -1.143 1.887 1.796", "H 1.277 1.824 1.975", "H 1.157 4.104 -0.988", "H 1.048 2.689 -2.843", "H 1.833 1.892 -0.805", "H -2.797 1.601 -0.292", "H -3.050 -0.420 1.038", "H -2.746 3.258 -0.492", "H -1.109 2.404 -1.015", "H 2.451 0.395 -0.046", "H 2.773 -1.106 -0.306", "H 2.833 -3.170 -1.185", "H 2.901 -2.165 -2.342", "H -4.363 -0.206 0.248", "H -2.843 2.273 -1.820"], "the products' complex": ["Si -0.076 -3.052 0.115", "Ge -0.355 -0.730 -0.415", "Si -2.673 -0.229 -0.727", "Si 1.294 0.622 0.654", "Si 4.068 -2.203 0.013", "F -1.192 -0.611 1.868", "N -1.851 1.846 2.290", "O 0.320 -0.520 -2.203", "O -0.121 2.159 -2.382", "O -1.297 3.317 -0.138", "H 0.505 -3.808 -1.029", "H 0.824 -3.223 1.285", "H -1.390 -3.665 0.448", "H -3.477 -1.377 -0.231", "H -2.964 -0.067 -2.179", "H -3.142 0.995 -0.036", "H 0.751 1.835 1.310", "H 2.323 1.057 -0.328", "H 1.974 -0.199 1.690", "H 3.758 -2.759 1.351", "H 4.866 -3.187 -0.760", "H 4.841 -0.946 0.162", "H -1.656 2.379 1.415", "H -1.587 0.808 2.154", "H -1.307 2.250 3.059", "H -2.847 1.928 2.518", "H 2.806 -1.921 -0.712", "H -0.191 -1.033 -2.847", "H 0.732 2.591 -2.538", "H 0.074 1.185 -2.413", "H -2.119 3.697 -0.480", "H -0.888 2.863 -0.914"], "saddle 3": ["Si -1.027 1.491 0.883", "Ge -1.201 -0.473 -0.491", "Si -3.076 -1.939 -0.121", "Si 0.725 -1.610 -1.378", "Si -0.640 -1.747 2.809", "F -1.799 0.293 -2.099", "N 2.145 -0.475 1.961", "O 2.924 1.227 -0.335", "O 1.418 3.137 -1.603", "O -0.169 1.955 -3.482", "H 0.345 1.696 1.396", "H -1.408 2.651 0.034", "H -1.979 1.386 2.014", "H -2.640 -3.208 0.507", "H -3.640 -2.234 -1.465", "H -4.116 -1.288 0.712", "H 1.595 -2.148 -0.308", "H 1.489 -0.677 -2.242", "H 0.218 -2.734 -2.208", "H -0.625 -3.250 2.702", "H -0.519 -1.512 4.295", "H -2.087 -1.414 2.561", "H 2.369 0.061 2.803", "H 2.328 0.119 1.137", "H 0.845 -0.945 2.107", "H 2.772 -1.283 1.926", "H 2.352 1.895 -0.786", "H 3.266 0.673 -1.051", "H 0.803 2.742 -2.271", "H 0.854 3.664 -1.018", "H -0.801 1.365 -3.017", "H -0.722 2.583 -3.971"]}, "run_times": ["search by a learned potential (OrbMol-v2) plus a model of solvation, 3 runs (32 atoms): 650 to 1,110 s each on 32 vCPUs (AMD EPYC, Intel Xeon).", "convergence of saddles, with the descents to their ends, by B3LYP-D4 in C-PCM water, in PySCF, 12 runs (32 atoms): 753 to 6,495 s each on 16 vCPUs (AMD EPYC, Intel Xeon).", "relaxation of the lowest candidates by B3LYP-D4 in C-PCM water, in PySCF, 5 runs (32 atoms): 459 to 750 s each on 16 vCPUs (AMD EPYC, Intel Xeon).", "vibrations by B3LYP-D4 in C-PCM water, in PySCF, 6 runs (32 atoms): 904 to 1,025 s each on 32 vCPUs (AMD EPYC, Intel Xeon).", "def2-TZVPD single points in PySCF, in four functionals in SMD water, and in ωB97M-V also in C-PCM and a vacuum, 7 runs (32 atoms): 684 to 818 s each on 8 vCPUs (AMD EPYC, Intel Xeon).", "search by a learned potential (OrbMol-v2) plus a model of solvation, 3 runs (14 to 17 atoms): 89 to 397 s each on 16 vCPUs (AMD EPYC).", "relaxation of the lowest candidates by B3LYP-D4 in C-PCM water, in PySCF (17 atoms): 152 s on 8 vCPUs (AMD EPYC).", "vibrations by B3LYP-D4 in C-PCM water, in PySCF, 2 runs (14 to 17 atoms): 138 to 336 s each on 16 vCPUs (AMD EPYC).", "relaxation of the lowest candidates by B3LYP-D4 in C-PCM water, in PySCF, 4 runs (2 to 15 atoms): 12 to 152 s each on 4 vCPUs (AMD EPYC).", "vibrations by B3LYP-D4 in C-PCM water, in PySCF, 3 runs (2 to 15 atoms): 7 to 250 s each on 4 vCPUs (AMD EPYC).", "search by a learned potential (OrbMol-v2) plus a model of solvation, 2 runs (2 to 5 atoms): 11 to 16 s each on 4 vCPUs (AMD EPYC).", "def2-TZVPD single points in PySCF, in four functionals in SMD water, and in ωB97M-V also in C-PCM and a vacuum, 5 runs (2 to 17 atoms): 11 to 193 s each on 4 vCPUs (AMD EPYC)."]}